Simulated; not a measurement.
{"formula": "LiAg5Cl6", "space_group": "C2/m", "property": "refractive index and optical absorption", "method": {"name": "r²SCAN by independent particles, moved to HSE06's gap, without excitons, local fields, phonons or spin–orbit coupling", "program": "dft", "known_error": "In our tests on 54 crystals with direct gaps over 1.2 eV, it missed the refractive index measured below the gap by 3% on average, while Abbe numbers were about a quarter too high, and absorption near the edge was often only half the measured."}, "notes": ["The onsets share the error of HSE06's gap. In our tests on 80 compounds of Cu or Ag, HSE06 missed the measured gap by 0.35 eV on average, and was usually too narrow.", "The remaining notes are on the crystal's structure and ground state.", "r²SCAN puts Cu's and Ag's filled d levels too high, so such a compound's gap is typically 1 to 2 eV too narrow, and can close."], "structure": {"cell": {"a": 6.746, "b": 11.673, "c": 6.709, "beta": 109.71}, "sites": [["Li", "2a", 0, 0, 0], ["Ag", "2d", 0, 0.5, 0.5], ["Ag", "4g", 0, 0.3333, 0], ["Ag", "4h", 0, 0.1688, 0.5], ["Cl", "4i", 0.2386, 0, 0.7632], ["Cl", "8j", 0.2412, 0.1603, 0.2458]], "relaxed_in": "r²SCAN", "starting_structure": "a calculated one from the Alexandria database"}, "values": {"refractive_index_at_long_wavelengths": 2.01, "electronic_permittivity": 4.03, "refractive_index_at_589_nm": 2.06, "birefringence_at_long_wavelengths": 0.006, "birefringence_at_589_nm": 0.006, "abbe_number": 27, "onset_of_direct_absorption_at_1_per_μm_eV": 4.39, "onset_above_band_gap_eV": 1.69, "onset_of_direct_absorption_at_10_per_μm_eV": 4.76, "direct_absorption_at_589_nm_per_μm": 0, "efficiency_of_an_ideal_solar_cell_0.5_μm_thick_by_direct_absorption_percent": 0.2}, "ground_state": {"method": "r²SCAN", "program": "dft", "energy_above_hull_meV_per_atom": 11, "magnetic_order": "none"}, "notes_on_the_results": {"notes": ["Every transition is moved up by 0.93 eV, which makes the least direct gap 2.76 eV, as in HSE06. The band gap in HSE06 is 2.70 eV, and without phonons nothing is absorbed between the two.", "The transition across r²SCAN's least direct gap, at Γ, is forbidden or nearly so: its Kane energy 2|p|²/m is under 0.01 eV. The first transition at that point whose mean Kane energy is 1 eV or more lies 2.30 eV higher.", "Direct absorption that is under 1 per μm, but can still matter in a thick piece, begins at the least direct gap of 2.76 eV.", "Some polarisation reaches 1 per μm at 4.23 eV, and at 4.54 eV all of them do, a spread of 0.31 eV. The first polarisation lies at 42° from c and the last along b, 90° apart.", "Up to 10 eV, the mean ε₂, smoothed by 0.1 eV, has a peak of 4.6 at 6.4 eV.", "Sunlight (AM1.5G) offers 4.0 mA/cm² above the band gap of 2.70 eV, of which a film 500 nm thick on a mirror, with no reflection at its front, absorbs 0.1 by direct transitions. With only the radiative loss of a perfect absorber with that gap, a film's efficiency would be 0.2%."]}, "run_times": {"this_property": ["HSE06 single point with band energies (12 atoms, 36 k-points, bands at 2 k-points): 24 s on 16 vCPUs (Intel Xeon).", "r²SCAN single point with independent-particle optics (12 atoms, 80 k-points, 118 bands, k·p interpolation between the k-points): 2.6 min on 4 vCPUs (Intel Xeon).", "r²SCAN single point with independent-particle optics (12 atoms, 80 k-points, 1 k-point for the optics, 20 empty bands): 23 s on 4 vCPUs (Intel Xeon).", "Together these used 18 vCPU-minutes."]}}